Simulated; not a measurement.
{"formula": "PmSnSbO6", "space_group": "P-31c", "property": "band gap", "method": {"name": "HSE06, without phonons or spin–orbit coupling, but for the values that name the coupling", "program": "our DFT code", "known_error": "In our tests on crystals other than halides to which it gave 4 to 6 eV, HSE06 missed 14 measured band gaps by 0.4 eV on average, nearly always too narrow, and 28 edges of absorption by as much, either way."}, "notes": ["HSE06's band edges were sought on its k-mesh, at points where the ground state's bands lie at or near their edges, and where its own levels pointed to a narrower gap. So a place that symmetry doesn't fix is usually taken from those bands, and is only rough.", "Real 4f levels can lie within the gap, and absorb light below it.", "Coordinates of k are in the reciprocal axes of the conventional cell.", "The remaining notes are on the crystal's structure and ground state.", "Pm is calculated as trivalent, with its 4f electrons held in the core, so their moment and levels are left out. Its PAW file is pslibrary's, regenerated with an added f projector that was set by agreement with VASP.", "The ground state's values with spin–orbit coupling are our DFT code's without it, plus the changes that VASP finds in r²SCAN, since our DFT code can't add it with our PAW files that hold 4f electrons in the core."], "caution": "Some of these results are doubtful; see the notes after them.", "values": {"band_gap_eV": 5.0, "gap_type": "indirect", "valence_top_at": "near k = (0.34, 0.31, 0.41)", "conduction_bottom_at": "Γ", "least_direct_gap_eV": 5.08, "least_direct_gap_at": "Γ", "band_gap_with_spin_orbit_eV": 5.0, "least_direct_gap_with_spin_orbit_eV": 5.07}, "structure": {"cell": {"a": 5.322, "c": 10.08}, "sites": [["Pm", "2b", 0, 0, 0], ["Sn", "2c", "1/3", "2/3", 0.25], ["Sb", "2d", "2/3", "1/3", 0.25], ["O", "12i", 0.0107, 0.3682, 0.6403]], "relaxed_in": "r²SCAN", "starting_structure": "a calculated one from the Alexandria database"}, "ground_state": {"method": "r²SCAN", "program": "our DFT code", "energy_above_hull_meV_per_atom": 11, "band_gap_eV": 3.91, "band_gap_with_spin_orbit_eV": 3.9, "magnetic_order_without_4f_moments": "none"}, "notes_on_the_results": {"notes": ["Spin–orbit coupling doesn't change the gap in VASP's r²SCAN on this structure, and so is taken not to change HSE06's. That is only an estimate. The least direct gap with it is estimated in the same way. The coupling can't be added in our DFT code, since our PAW files with 4f electrons in the core are only scalar-relativistic."]}, "run_times": {"this_property": ["Our DFT code, HSE06 single point with band energies (18 atoms, 32 k-points, bands at 1 k-point): 23 s on 16 vCPUs (AMD EPYC)."]}}